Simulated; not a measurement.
{"formula": "TlLuS2", "space_group": "R-3m", "property": "electric field gradients and quadrupole couplings", "method": {"name": "r²SCAN", "program": "dft", "known_error": "In our tests on 74 crystals, 83 quadrupole couplings of various elements lay typically 10% from the measured ones, and within 25% four times in five, though small ones can be far off."}, "notes": ["The gradients are for atoms at rest. Vzz is the tensor's principal value of largest size. A coupling is the size of eQVzz/h, for the isotope's tabulated quadrupole moment Q (Stone, IAEA, INDC(NDS)-0833, 2021).", "Spin–orbit coupling is left out, which can move the gradients at and beside Tl and Lu. In our tests it moved some heavy elements' by next to nothing, and Bi's in Bi₂Se₃ by over half.", "We haven't compared a gradient at Tl with measurement, so the known error doesn't cover it.", "The remaining notes are on the crystal's structure and ground state.", "The gap in r²SCAN is typically 20 to 30% too narrow, by our tests.", "With spin–orbit coupling a gap in r²SCAN is usually too narrow, so it needn't be nearer the real one than the gap without."], "structure": {"cell": {"a": 3.924, "c": 22.548}, "sites": [["Tl", "3a", 0, 0, 0], ["Lu", "3b", 0, 0, 0.5], ["S", "6c", 0, 0, 0.2314]], "relaxed_in": "r²SCAN", "starting_structure": "a calculated one from the Materials Project"}, "values": {"sites": {"Tl": {"Vzz_1e21_V_per_m2": -8.38, "asymmetry": 0.0}, "Lu": {"Vzz_1e21_V_per_m2": 3.58, "asymmetry": 0.0, "isotope": "175Lu", "quadrupole_coupling_size_MHz": 302, "highest_NQR_line_MHz": 64.8}, "S": {"Vzz_1e21_V_per_m2": 1.03, "asymmetry": 0.0, "Vzz_axis": "along c", "isotope": "33S", "quadrupole_coupling_size_MHz": 1.73, "highest_NQR_line_MHz": 0.867}}}, "ground_state": {"method": "r²SCAN", "program": "dft", "energy_above_hull_meV_per_atom": 0, "magnetic_order": "none"}, "notes_on_the_results": {"notes": ["By Löwdin's projections, S's p orbital along the axis of Vzz holds 1.56 electrons, and the two across it 1.60 each on average. These counts move charge from anions to cations, so they compare only between sites with like neighbours, and to about 0.03 electron. In our tests an imbalance of under 0.2 electron followed the gradient poorly."]}, "run_times": {"this_property": ["r²SCAN single point with electric field gradients (4 atoms, 400 k-points): 6 s on 4 vCPUs (AMD EPYC).", "r²SCAN single point (4 atoms, 400 k-points): 6 s on 4 vCPUs (AMD EPYC).", "Together these used 48 vCPU-seconds."]}}